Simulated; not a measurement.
{"material": "amorphous SiO₂/largely crystalline HfO₂ with an oxide layer of 50% La and 50% Lu, at 3.6×10¹⁴ cations/cm²", "family": "thinner and thicker dipole layers between amorphous silica and largely crystalline hafnia", "design": {"dopant": "Lu", "codopant": "La", "share": 50, "cations": 4}, "added_cations_1e14_per_cm2": {"La": 1.81, "Lu": 1.81}, "method": "Learned potentials made this structure. NEP89 quenched the two films, and PET-MAD relaxed them, and then, with every mass set to 25 u, melted the middle of the stack at 5000 K, held it at 3200 K for 4.5 ps, cooled it to 1400 K in 9 ps and then to 100 K, and relaxed it. r²SCAN at 500 eV (PAW, Γ point, dipole correction) then relaxed it for up to 12 steps, towards 0.12 eV/Å. Atoms tagged 0 stayed where the potentials put them, and those tagged 2 moved as one body. The undoped stacks' and crystalline oxides' values were calculated beforehand in the DFT code, with the same PAW files. A threshold shift is the vacuum step of a blank, which is the same stack with a layer of HfO₂, less this stack's. The blank's layer has as many cations as this one. What HSE06 adds to the blank is taken from a blank with eight. No cell was tested for whether bonds still join the silica to the hafnia.", "check_against_measurements": "At this dose the method failed its check. With La, Al and Y, mean shifts from the blank were 0.165 V off, where predicting no shift gives 0.166, though the three came out in the measured order. From the stack with no layer, which wasn't the check's zero, they were 0.05 V off. The measured values were interpolated or scaled from other doses, and the other elements and quantities are unchecked at this one. Measured with La alone, in other stacks: −55 mV for each 10¹⁴/cm² (Suarez-Segovia et al., IEEE Electron Device Letters), and −0.35 V from a cap of unknown dose (Sato et al., VLSI Symposium 2008). No measured shift was compared for Lu.", "limits": "There is no silicon channel, gate metal or fixed charge, and the layer was put at the interface by hand. The potentials have no explicit long-range electrostatics. PET-MAD's energies favour large dipoles more than r²SCAN's do, so it probably exaggerates differences between layers. The slab's free faces can set its gap. The melt's height is fixed by an assumed volume for each oxide, which the added thickness mostly repeats.", "note": "This is one small glass. Its step scatters from glass to glass by 0.6 to 1.2 V, depending on the layer, so only the mean of many is a prediction. A state's shares are as the DFT code divides it among the atoms, and another division would give other shares.", "zero_of_the_shifts": "The blank only adds HfO₂ to HfO₂, which should shift nothing, yet its vacuum step lies 0.21 ± 0.05 V from that of the stack with no layer, for an unknown cause. So the zero of these shifts is unsure by about that much, and those from the blank were mostly more negative than the measured ones.", "threshold_shift_of_all_cells_V": {"mean": -0.319, "standard_error": 0.07, "cells": 128, "mean_from_the_stack_with_no_layer": -0.106}, "r2SCAN": {"vacuum_step_hafnia_less_silica_eV": -1.327, "slab_gap_eV": 4.472, "highest_filled_state_shares": {"O": 0.88, "Si": 0.0, "Hf": 0.04, "La": 0.0, "Lu": 0.07}, "lowest_empty_state_shares": {"O": 0.4, "Si": 0.0, "Hf": 0.59, "La": 0.01, "Lu": 0.0}, "threshold_shift_V": -0.345, "largest_force_left_eV_per_angstrom": 0.042, "dopants": {"La": {"effective_coordination_number": 5.04, "oxygen_bond_angstrom": 2.422, "share_of_its_oxygens_on_Si": 0.33, "share_of_its_oxygens_on_Hf": 0.67}, "Lu": {"effective_coordination_number": 5.14, "oxygen_bond_angstrom": 2.173, "share_of_its_oxygens_on_Si": 0.09, "share_of_its_oxygens_on_Hf": 0.91}}, "Si_O_Si_bridges": 46, "oxygens_on_one_Si": 4, "O_O_bonds": 0}, "structure_from_the_learned_potentials": {"cell_angstrom": [10.5, 10.5, 28.0], "elements": "O Si O O O O O O O O O O O Si Si Si O O Si Si O O O O Si Si O Si Si O Si O Si O O O O Si O Si Si O O O Si O O O O O Si O O O O O O O Si O Si O Si O O Si Si Si Si O O O Hf O O Hf Hf O O O O O O O O O O O O Hf O O O Hf O Hf O O O O O O Hf O Hf O O Hf Hf Hf O O Hf O O O Hf Hf O O O O Hf O Hf Hf O Hf O Hf O Hf O O Hf Hf O O O Hf O O O Hf O O O O La O Lu Lu O La", "tags": "0110011100010000110011011111000110010011100000101001011000011110001100111112112222211121222111121121222111221121222211221121212211222112221112121111111111", "positions_angstrom": [[9.02, 7.674, 6.082], [7.658, 8.298, 12.309], [3.41, 6.891, 10.613], [6.569, 7.898, 8.692], [5.704, 0.952, 7.734], [1.843, 1.08, 17.001], [7.339, 6.661, 12.525], [2.605, 1.878, 9.501], [7.184, 9.766, 6.144], [5.627, 4.313, 5.516], [6.888, 3.154, 7.401], [1.251, 3.211, 11.374], [9.786, 10.264, 6.042], [10.114, 6.482, 6.42], [3.222, 9.884, 6.362], [6.782, 3.162, 5.772], [2.197, 6.253, 12.878], [0.876, 6.43, 10.551], [4.653, 4.762, 6.782], [9.652, 3.538, 6.057], [5.782, 6.052, 10.42], [10.307, 5.138, 12.514], [3.261, 10.345, 7.914], [5.854, 2.815, 9.761], [6.077, 5.786, 11.972], [2.253, 6.188, 9.73], [1.949, 9.936, 10.271], [0.69, 6.46, 12.159], [9.175, 4.836, 8.679], [6.327, 1.685, 5.282], [5.993, 0.391, 6.21], [6.854, 10.282, 9.906], [2.911, 10.056, 11.607], [0.166, 2.249, 5.915], [3.303, 5.57, 6.357], [9.364, 2.822, 12.508], [5.41, 5.811, 7.748], [2.508, 6.942, 6.774], [2.428, 0.619, 12.663], [5.506, 2.886, 11.348], [7.652, 8.946, 9.381], [2.224, 7.022, 8.367], [3.272, 8.268, 6.282], [9.987, 6.098, 8.012], [8.67, 9.215, 6.573], [1.891, 0.118, 5.741], [8.293, 8.337, 10.766], [4.352, 3.371, 7.618], [6.054, 1.452, 11.909], [10.084, 5.055, 5.61], [0.534, 0.724, 6.444], [9.673, 4.23, 10.1], [1.067, 7.062, 6.063], [3.068, 8.625, 12.491], [6.232, 4.154, 12.13], [8.748, 9.251, 8.194], [8.274, 3.358, 5.201], [9.363, 3.619, 7.64], [5.638, 2.512, 8.207], [3.899, 3.153, 11.417], [5.91, 10.456, 11.23], [4.808, 6.398, 12.789], [10.224, 3.754, 11.547], [4.597, 10.316, 5.642], [0.81, 0.624, 8.074], [6.348, 6.304, 8.948], [2.579, 3.185, 10.448], [3.465, 7.049, 12.212], [2.168, 0.381, 8.964], [7.698, 5.417, 8.943], [4.344, 10.318, 10.883], [2.554, 4.592, 9.589], [0.007, 7.647, 17.313], [6.967, 0.888, 18.373], [7.256, 8.946, 19.151], [1.966, 0.792, 22.367], [1.963, 10.183, 18.597], [7.145, 6.105, 18.971], [3.715, 7.19, 22.798], [3.715, 9.997, 22.739], [7.214, 9.999, 22.747], [7.217, 1.941, 22.797], [3.716, 4.748, 22.744], [3.86, 0.877, 18.459], [5.482, 3.422, 17.2], [8.866, 6.4, 17.091], [8.955, 4.795, 20.791], [0.255, 0.888, 18.922], [8.964, 7.516, 20.983], [8.964, 0.794, 22.369], [5.464, 10.043, 20.785], [3.718, 2.043, 15.342], [3.348, 7.768, 15.186], [7.354, 2.5, 17.219], [8.98, 9.056, 16.983], [1.966, 6.042, 22.371], [0.584, 6.961, 15.56], [1.912, 8.653, 17.278], [8.954, 10.043, 20.785], [7.301, 3.624, 19.056], [7.213, 4.75, 22.752], [5.464, 4.794, 20.79], [5.466, 0.793, 22.37], [5.478, 6.356, 17.016], [5.433, 4.995, 18.569], [3.724, 8.884, 19.122], [3.715, 1.938, 22.797], [0.216, 3.379, 21.271], [0.242, 2.342, 17.428], [1.954, 4.914, 18.747], [1.963, 4.79, 20.788], [9.066, 1.156, 17.13], [3.717, 8.628, 21.268], [1.966, 2.264, 20.979], [5.466, 7.515, 20.985], [1.963, 10.039, 20.784], [3.873, 7.718, 17.056], [8.916, 5.068, 18.659], [0.213, 9.998, 22.736], [0.216, 7.19, 22.797], [0.81, 9.952, 14.824], [7.641, 2.307, 15.225], [0.216, 8.627, 21.267], [9.03, 3.744, 17.078], [7.215, 3.384, 21.274], [8.974, 10.273, 18.657], [7.217, 7.192, 22.799], [3.716, 3.379, 21.271], [0.342, 6.148, 18.649], [3.585, 2.457, 17.188], [0.217, 1.939, 22.796], [8.964, 6.044, 22.374], [5.468, 2.266, 20.985], [3.445, 6.155, 18.369], [5.428, 10.133, 18.722], [5.466, 6.043, 22.375], [8.966, 2.267, 20.983], [0.214, 4.748, 22.742], [0.17, 3.617, 19.129], [1.547, 8.17, 14.399], [3.709, 3.691, 19.141], [1.965, 7.513, 20.981], [8.388, 8.957, 13.558], [7.215, 8.633, 21.271], [5.445, 9.025, 17.062], [0.13, 2.345, 15.219], [0.097, 8.899, 19.098], [1.919, 3.695, 17.143], [9.074, 3.932, 14.536], [6.264, 9.19, 12.183], [7.166, 7.601, 17.439], [1.938, 1.294, 14.591], [0.25, 7.82, 12.821], [9.048, 0.17, 14.877]]}, "structure_after_r2SCAN": {"cell_angstrom": [10.5, 10.5, 28.0], "elements": "O Si O O O O O O O O O O O Si Si Si O O Si Si O O O O Si Si O Si Si O Si O Si O O O O Si O Si Si O O O Si O O O O O Si O O O O O O O Si O Si O Si O O Si Si Si Si O O O Hf O O Hf Hf O O O O O O O O O O O O Hf O O O Hf O Hf O O O O O O Hf O Hf O O Hf Hf Hf O O Hf O O O Hf Hf O O O O Hf O Hf Hf O Hf O Hf O Hf O O Hf Hf O O O Hf O O O Hf O O O O La O Lu Lu O La", "tags": "0110011100010000110011011111000110010011100000101001011000011110001100111112112222211121222111121121222111221121222211221121212211222112221112121111111111", "positions_angstrom": [[9.02, 7.674, 6.082], [7.612, 8.28, 12.28], [3.37, 6.788, 10.618], [6.569, 7.898, 8.692], [5.704, 0.952, 7.734], [1.462, 1.375, 16.674], [7.272, 6.644, 12.556], [2.594, 1.858, 9.535], [7.184, 9.766, 6.144], [5.627, 4.313, 5.516], [6.888, 3.154, 7.401], [1.225, 3.179, 11.442], [9.786, 10.264, 6.042], [10.114, 6.482, 6.42], [3.222, 9.884, 6.362], [6.782, 3.162, 5.772], [2.076, 6.185, 12.812], [0.818, 6.36, 10.469], [4.653, 4.762, 6.782], [9.652, 3.538, 6.057], [5.768, 6.063, 10.418], [10.199, 5.127, 12.44], [3.261, 10.345, 7.914], [5.84, 2.808, 9.767], [5.999, 5.79, 11.973], [2.22, 6.139, 9.702], [1.912, 9.895, 10.22], [0.613, 6.433, 12.068], [9.175, 4.836, 8.679], [6.327, 1.685, 5.282], [5.993, 0.391, 6.21], [6.858, 10.281, 9.903], [2.873, 10.008, 11.545], [0.166, 2.249, 5.915], [3.303, 5.57, 6.357], [9.223, 2.791, 12.389], [5.41, 5.811, 7.748], [2.508, 6.942, 6.774], [2.358, 0.552, 12.604], [5.479, 2.874, 11.35], [7.648, 8.942, 9.372], [2.224, 7.022, 8.367], [3.272, 8.268, 6.282], [9.987, 6.098, 8.012], [8.67, 9.215, 6.573], [1.891, 0.118, 5.741], [8.256, 8.292, 10.75], [4.352, 3.371, 7.618], [6.017, 1.425, 11.902], [10.084, 5.055, 5.61], [0.534, 0.724, 6.444], [9.689, 4.18, 10.056], [1.067, 7.062, 6.063], [2.964, 8.579, 12.387], [6.202, 4.157, 12.131], [8.748, 9.251, 8.194], [8.274, 3.358, 5.201], [9.363, 3.619, 7.64], [5.638, 2.512, 8.207], [3.876, 3.16, 11.42], [5.87, 10.431, 11.194], [4.721, 6.366, 12.794], [10.173, 3.713, 11.515], [4.597, 10.316, 5.642], [0.81, 0.624, 8.074], [6.348, 6.304, 8.948], [2.543, 3.169, 10.469], [3.357, 6.994, 12.216], [2.168, 0.381, 8.964], [7.698, 5.417, 8.943], [4.31, 10.307, 10.839], [2.488, 4.533, 9.56], [-0.406, 7.941, 16.994], [6.556, 1.173, 18.059], [6.848, 9.227, 18.824], [1.554, 1.082, 22.036], [1.566, 10.481, 18.262], [6.746, 6.39, 18.64], [3.303, 7.481, 22.468], [3.303, 10.288, 22.409], [6.802, 10.29, 22.416], [6.805, 2.232, 22.467], [3.304, 5.039, 22.414], [3.469, 1.156, 18.135], [5.08, 3.708, 16.894], [8.473, 6.684, 16.756], [8.544, 5.086, 20.46], [-0.14, 1.166, 18.59], [8.552, 7.807, 20.653], [8.553, 1.085, 22.039], [5.052, 10.334, 20.455], [3.359, 2.351, 15.038], [2.997, 7.993, 14.94], [6.946, 2.783, 16.916], [8.574, 9.354, 16.664], [1.554, 6.333, 22.041], [0.244, 7.248, 15.281], [1.51, 8.971, 16.933], [8.542, 10.334, 20.454], [6.906, 3.91, 18.732], [6.801, 5.041, 22.422], [5.052, 5.085, 20.459], [5.055, 1.084, 22.04], [5.071, 6.626, 16.704], [5.029, 5.275, 18.251], [3.322, 9.162, 18.787], [3.303, 2.229, 22.466], [-0.196, 3.67, 20.941], [-0.152, 2.629, 17.105], [1.544, 5.199, 18.423], [1.551, 5.081, 20.458], [8.654, 1.459, 16.83], [3.305, 8.919, 20.938], [1.554, 2.555, 20.649], [5.054, 7.806, 20.655], [1.551, 10.33, 20.453], [3.488, 7.996, 16.806], [8.517, 5.358, 18.332], [-0.199, 10.289, 22.406], [-0.196, 7.481, 22.466], [0.418, 10.267, 14.526], [7.206, 2.578, 14.928], [-0.196, 8.918, 20.936], [8.619, 4.038, 16.742], [6.804, 3.675, 20.943], [8.568, 10.556, 18.334], [6.805, 7.483, 22.469], [3.304, 3.67, 20.94], [-0.057, 6.438, 18.316], [3.187, 2.753, 16.886], [-0.195, 2.23, 22.465], [8.552, 6.335, 22.044], [5.056, 2.557, 20.654], [3.054, 6.431, 18.096], [5.033, 10.416, 18.399], [5.055, 6.334, 22.044], [8.554, 2.558, 20.652], [-0.198, 5.039, 22.412], [-0.242, 3.91, 18.8], [1.226, 8.49, 14.176], [3.296, 3.965, 18.814], [1.554, 7.804, 20.651], [8.329, 8.987, 13.497], [6.803, 8.924, 20.94], [5.045, 9.314, 16.737], [-0.253, 2.622, 14.966], [-0.306, 9.182, 18.771], [1.522, 3.985, 16.823], [8.648, 4.194, 14.253], [6.201, 9.145, 12.131], [6.764, 7.886, 17.099], [1.594, 1.595, 14.284], [0.147, 7.85, 12.57], [8.685, 0.5, 14.559]]}, "run_times": ["melt and quench of 2 cells with the learned potential PET-MAD, 64 runs (154 atoms): 2,233 to 4,545 s each on 4 vCPUs (AMD EPYC, Intel Xeon).", "r²SCAN relaxation, 128 runs (154 atoms): 103 to 852 s each on 16 vCPUs (AMD EPYC, Intel Xeon).", "HSE06 single point, 4 runs (154 atoms): 422 to 694 s each on 16 vCPUs (AMD EPYC)."]}